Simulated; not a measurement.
{"formula": "ZnRh5S8", "space_group": "F-43m", "property": "band gap", "method": {"name": "HSE06, without phonons or spin–orbit coupling", "program": "dft", "known_error": "In our one test on a magnet of a 4d or 5d metal HSE06's gap was about 2 eV wider than the measured one, and in 44 magnetic insulators of 3d metals it missed by 0.7 eV on average."}, "notes": ["The least direct gap is taken within one spin.", "HSE06's band edges were sought on its k-mesh, at points where the ground state's bands lie at or near their edges, and where its own levels pointed to a narrower gap. So a place that symmetry doesn't fix is usually taken from those bands, and is only rough.", "Coordinates of k are in the reciprocal axes of the conventional cell.", "The remaining notes are on the crystal's structure and ground state.", "r²SCAN can choose the wrong magnetic order, or give one to a crystal that really has none."], "caution": "Some of these results are doubtful; see the notes after them.", "values": {"band_gap_eV": 0.85, "gap_type": "between opposite spins", "valence_top_at": "near k = (0.6, 0.6, 0)", "conduction_bottom_at": "X", "least_direct_gap_eV": 1.25, "least_direct_gap_at": "X"}, "structure": {"cell": {"a": 9.922}, "sites": [["Zn", "4a", 0, 0, 0], ["Rh", "4c", 0.25, 0.25, 0.25], ["Rh", "16e", 0.6245, 0.6245, 0.6245], ["S", "16e", 0.3863, 0.3863, 0.3863], ["S", "16e", 0.8634, 0.8634, 0.8634]], "relaxed_in": "r²SCAN", "starting_structure": "a calculated one from the Alexandria database"}, "ground_state": {"method": "r²SCAN", "program": "dft", "energy_above_hull_meV_per_atom": 62, "band_gap_eV": 0.17, "magnetic_order": "ferromagnetic"}, "notes_on_the_results": {"notes": ["The valence top is in the majority spin, and the conduction bottom in the other.", "HSE06 can hold up moments and open a false gap in a compound of a 4d or 5d metal that is really a metal, as many ruthenates and molybdates are.", "The remaining notes are on the crystal's structure and ground state.", "Calculated moments can open a gap as narrow as this crystal's in one that is really a metal, as r²SCAN's do in TaSe₂, though a real gap may also be wider.", "The ground state leaves out spin–orbit coupling, which is strong on Rh, and can change or remove the moments, and with them the order and any gap."]}, "run_times": {"this_property": ["HSE06 single point with band energies, 2 runs (14 atoms, 3×3×3 k-mesh, bands at 4 k-points, spin-polarised): 40 to 79 s each on 16 vCPUs.", "PBEsol+U single point, 4 runs (14 atoms, 2×2×2 k-mesh, spin-polarised): 8 to 11 s each on 4 vCPUs (Intel Xeon), summing to 38 s.", "PBEsol+U search for the lowest filling of the orbitals (14 atoms, 2×2×2 k-mesh, spin-polarised, light settings): 9 s on 4 vCPUs (Intel Xeon).", "Together these used 35 vCPU-minutes."]}}